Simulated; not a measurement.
{"formula": "Sc6BTe5", "space_group": "C2/m", "property": "band gap", "method": {"name": "HSE06, without phonons or spin–orbit coupling", "program": "dft", "known_error": "In our tests HSE06 left no gap in two magnets that are measured to have one of about 1 eV or more."}, "notes": ["The calculation keeps the crystal's symmetry, so it could miss a gap that needs orbitals or charges to order, or atoms to pair."], "caution": "The crystal's structure or ground state is in some doubt; see the notes after the results.", "values": {"band_gap_eV": 0.0, "sizes_of_the_largest_moments_within_atomic_spheres_μB": {"Sc": 0.22, "B": 0.13}}, "structure": {"cell": {"a": 7.108, "b": 12.303, "c": 7.024, "beta": 109.46}, "sites": [["Sc", "4i", 0.2011, 0, 0.78], ["Sc", "8j", 0.2072, 0.1375, 0.2113], ["B", "2a", 0, 0, 0], ["Te", "2d", 0, 0.5, 0.5], ["Te", "4g", 0, 0.3348, 0], ["Te", "4h", 0, 0.1766, 0.5]], "relaxed_in": "r²SCAN", "starting_structure": "a guess, made by putting other elements into another crystal's structure, and relaxing or resizing it with learned potentials"}, "ground_state": {"method": "r²SCAN", "program": "dft", "energy_above_hull_meV_per_atom": 0, "band_gap_eV": 0.0, "band_gap_with_spin_orbit_eV": 0.0, "magnetic_order": "antiferromagnetic"}, "notes_on_the_results": {"notes": ["The remaining notes are on the crystal's structure and ground state.", "DFT often gives a metal weak moments that the real one lacks, so this one's may not be real."]}, "run_times": {"this_property": ["HSE06 single point with band energies (24 atoms, 36 k-points, bands at 8 k-points, spin-polarised): 91 s on 32 vCPUs (AMD EPYC)."]}}